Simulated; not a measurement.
{"material": "amorphous Si₆₄Al₃₆ oxide", "family": "silicate glasses and oxynitrides", "design": {"base": "Si", "second": "Al", "second_percent": 36, "third": null, "third_percent": 0, "fourth": null, "fourth_percent": 0, "nitrogen": 0}, "nominal_atomic_percent": {"Al": 12.77, "O": 64.54, "Si": 22.7}, "method": "One cell of this glass, which learned potentials quenched from the melt and DFT then relaxed. One cell's values scatter about the glass's. Springs kept the hot anions from pairing. So fast a quench leaves more disorder than a real glass has, and the composition may really crystallise or unmix. VASP then calculated the cells in r²SCAN+rVV10 at one k-point, without spin. A learned potential proposes how the ions follow a strain or a field, and directions in which it slides are pinned. That can leave one cell's modulus a fifth too high. The moduli are Voigt's averages, an upper bound. Neighbours are counted within 1.32 times the cation's usual distance to its three nearest anions, and their means are over the cations. The mean bond length averages each kind of bond's median. The formation energy is from the elements' crystals and molecules, with no correction. The electrons' responses are plain r²SCAN's. The spectrum is of independent electrons on a finer mesh, with the empty bands raised by HSE06's shift. Tauc's line is fitted where α is 30,000 to 200,000 per cm, and no gap is given where it ends well below the cells' lowest transitions. The index is at 633 nm, from ε∞ in a finite field, with that spectrum's dispersion.", "check_against_measurements": {"summary": "Against measurements on dense films and bulk glasses of oxides and oxynitrides, this method's mean error, and its root-mean-square error in a change, were: density 1% low and 5% (45 cases); Young's modulus 18% low and 21% (29 cases); index 1% high and 3% (34 cases); dielectric constant κ 3% low and 37% (76 cases); Tauc gap 13% low and 23% (31 cases, and 1 with no value). Over amorphous materials of all sorts, they were 1% high and 2% for 50 bond lengths, and 1% high and 13% for 53 coordination numbers. No formation energy or thermal conductivity was compared.", "properties": {"density": {"bar": "met", "least_change_taken_as_resolved": "12%"}, "Young's modulus": {"bar": "missed, with an error in a change of 21% (23% among films), against a bar of 11% and 64% for predicting no change", "least_change_taken_as_resolved": "26%"}, "refractive index": {"bar": "missed, with an error in a change of 4.1% among films, against a bar of 3.5% and 19% for predicting no change", "least_change_taken_as_resolved": "7%"}, "dielectric constant κ": {"bar": "missed, with an error in a change of 37% (45% among films), against a bar of 15% and 90% for predicting no change", "least_change_taken_as_resolved": "45%"}, "Tauc gap": {"bar": "missed, with an error in a change of 23%, against a bar of 9% and 39% for predicting no change", "least_change_taken_as_resolved": "26%"}, "mean bond length": {"bar": "missed, with an error in a change of 2.7% among films, against a bar of 2% and 22% for predicting no change", "least_change_taken_as_resolved": "4%"}, "mean coordination number": {"bar": "missed, with an error in a change of 13% (15% among films), against a bar of 10% and 69% for predicting no change", "least_change_taken_as_resolved": "17%"}}}, "atoms_in_the_cell": {"Al": 12, "O": 62, "Si": 22}, "density_g_per_cm3": 2.424, "youngs_modulus_gpa": 66.008, "mean_coordination": 4.059, "mean_bond_length_angstrom": 1.671, "formation_energy_ev_per_atom": -2.99, "static_dielectric_constant": 5.099, "refractive_index": 1.516, "tauc_gap_ev": 6.484, "bulk_modulus_gpa": 36.507, "shear_modulus_gpa": 27.534, "electronic_dielectric_constant": 2.273, "hse06_gap_between_levels_at_gamma_ev": 5.893, "failures": [], "structure_from_the_learned_potential": {"cubic_cell_side_angstrom": 11.096, "positions_angstrom": {"Al": [[3.284, 9.345, 4.277], [6.851, 3.698, 1.29], [3.115, 8.347, 1.147], [5.229, 6.589, 4.962], [5.479, 2.899, 8.52], [7.413, 9.699, 7.215], [3.371, 1.121, 10.638], [4.537, 5.888, 2.212], [0.801, 7.743, 9.837], [2.945, 9.476, 9.263], [10.809, 4.352, 3.768], [3.957, 1.554, 4.462]], "O": [[4.173, 10.45, 10.115], [6.766, 5.817, 4.73], [6.943, 2.378, 7.316], [0.972, 6.1, 9.281], [6.222, 10.505, 8.216], [1.225, 8.697, 8.373], [7.762, 8.289, 10.679], [2.788, 3.959, 2.472], [2.313, 9.021, 5.65], [8.134, 1.505, 9.48], [4.178, 3.448, 7.579], [2.256, 8.566, 10.682], [5.71, 7.239, 9.245], [3.513, 5.838, 8.714], [8.1, 6.134, 9.375], [5.071, 2.07, 5.648], [4.41, 1.997, 2.874], [2.769, 0.339, 1.016], [7.389, 3.251, 4.835], [2.727, 10.572, 7.907], [4.69, 9.036, 1.426], [5.009, 6.61, 6.65], [3.661, 8.323, 8.021], [2.089, 1.399, 9.503], [7.802, 4.563, 2.581], [2.2, 1.725, 6.819], [0.379, 10.469, 1.294], [9.186, 0.517, 0.508], [3.216, 6.683, 1.514], [4.027, 5.538, 4.009], [1.751, 4.27, 7.37], [2.404, 9.388, 2.658], [3.766, 2.653, 0.292], [6.499, 9.678, 3.199], [7.008, 0.665, 4.91], [6.674, 10.94, 10.79], [7.822, 8.227, 7.972], [0.209, 0.337, 7.967], [10.396, 4.578, 2.036], [9.48, 1.909, 7.045], [8.186, 4.467, 0.241], [4.61, 8.139, 4.056], [5.968, 6.923, 2.355], [8.935, 10.499, 6.986], [4.405, 10.816, 4.492], [9.379, 5.004, 4.569], [6.371, 4.019, 9.537], [6.436, 9.39, 5.792], [1.225, 5.134, 4.214], [1.484, 0.624, 3.409], [10.981, 2.65, 4.037], [5.216, 4.265, 1.68], [9.914, 0.396, 3.038], [8.953, 6.738, 1.347], [2.965, 3.289, 5.07], [1.923, 6.752, 6.842], [9.168, 9.272, 1.604], [10.89, 0.369, 5.418], [7.105, 2.094, 0.867], [10.446, 8.048, 10.691], [8.849, 3.813, 8.693], [5.05, 1.482, 9.439]], "Si": [[5.566, 8.468, 2.614], [7.78, 0.997, 11.004], [7.852, 4.617, 9.668], [2.183, 8.336, 7.084], [2.67, 4.554, 3.987], [3.964, 3.073, 1.78], [7.84, 4.734, 4.323], [10.144, 0.408, 6.845], [7.327, 7.551, 9.292], [9.117, 8.109, 0.472], [4.57, 6.918, 8.142], [9.906, 10.706, 1.628], [1.777, 0.746, 8.079], [2.819, 3.211, 6.792], [11.056, 1.077, 3.989], [1.764, 10.822, 2.044], [5.609, 11.029, 9.562], [6.644, 2.081, 5.633], [9.037, 5.181, 1.557], [6.126, 10.401, 4.62], [8.442, 2.351, 8.153], [1.982, 5.697, 8.11]]}}, "structure_relaxed_by_dft": {"cubic_cell_side_angstrom": 10.982, "positions_angstrom": {"Al": [[3.253, 9.174, 4.206], [6.79, 3.631, 1.242], [3.078, 8.238, 1.106], [5.205, 6.552, 4.957], [5.398, 2.929, 8.462], [7.301, 9.611, 7.094], [3.377, 1.164, 10.485], [4.549, 5.838, 2.177], [0.722, 7.673, 9.758], [2.868, 9.375, 9.14], [10.753, 4.345, 3.787], [3.763, 1.457, 4.363]], "O": [[4.133, 10.324, 9.915], [6.743, 5.838, 4.659], [6.799, 2.394, 7.239], [0.888, 6.01, 9.272], [6.105, 10.579, 7.935], [1.13, 8.57, 8.264], [7.603, 8.162, 10.808], [2.722, 3.949, 2.456], [2.263, 8.807, 5.543], [8.111, 1.502, 9.329], [4.124, 3.454, 7.485], [2.188, 8.487, 10.564], [5.597, 7.149, 9.268], [3.439, 5.725, 8.727], [8.034, 6.13, 9.331], [4.88, 1.948, 5.58], [4.33, 1.971, 2.824], [2.864, 0.341, 0.982], [7.168, 3.234, 4.775], [2.632, 10.408, 7.739], [4.649, 8.952, 1.333], [4.977, 6.476, 6.65], [3.583, 8.19, 7.944], [2.078, 1.366, 9.362], [7.734, 4.47, 2.552], [2.17, 1.672, 6.671], [0.453, 10.444, 1.284], [9.119, 0.473, 0.47], [3.198, 6.588, 1.489], [4.041, 5.503, 3.97], [1.656, 4.129, 7.414], [2.393, 9.262, 2.602], [3.644, 2.721, 0.244], [6.473, 9.599, 3.1], [6.904, 0.632, 4.889], [6.652, 10.761, 10.537], [7.665, 8.301, 8.104], [0.138, 0.373, 7.906], [10.347, 4.43, 2.05], [9.312, 1.87, 6.84], [8.181, 4.391, 0.233], [4.607, 8.025, 3.953], [5.993, 6.856, 2.21], [8.847, 10.317, 6.799], [4.336, 10.638, 4.399], [9.284, 4.893, 4.566], [6.316, 4.012, 9.493], [6.359, 9.183, 5.675], [1.226, 5.244, 4.173], [1.667, 0.664, 3.427], [0.098, 2.683, 4.139], [5.176, 4.213, 1.658], [9.932, 0.556, 2.988], [8.968, 6.644, 1.465], [2.888, 3.335, 5.027], [1.881, 6.582, 6.819], [9.155, 9.205, 1.742], [10.879, 0.304, 5.355], [7.018, 2.024, 0.81], [10.278, 8.037, 10.617], [8.751, 3.824, 8.512], [4.99, 1.511, 9.39]], "Si": [[5.562, 8.385, 2.497], [7.725, 0.95, 10.825], [7.811, 4.6, 9.566], [2.106, 8.179, 7.0], [2.643, 4.589, 3.95], [3.888, 3.068, 1.747], [7.742, 4.676, 4.282], [10.022, 0.377, 6.723], [7.198, 7.517, 9.367], [9.025, 8.035, 0.617], [4.493, 6.798, 8.131], [9.871, 10.649, 1.638], [1.723, 0.722, 7.946], [2.761, 3.177, 6.711], [0.104, 1.121, 3.994], [1.856, 10.736, 2.014], [5.542, 10.932, 9.36], [6.451, 2.045, 5.574], [9.003, 5.073, 1.575], [6.047, 10.254, 4.541], [8.336, 2.353, 7.992], [1.905, 5.567, 8.122]]}}, "run_times": ["melt and quench on the learned potential PET-MAD-S 1.6 (with VASP's single points, to correct its pressure), 4 runs (96 to 104 atoms): 6,552 to 7,646 s each on 4 vCPUs (AMD EPYC).", "r²SCAN+rVV10 relaxation in VASP, 6 runs (96 to 104 atoms): 175 to 389 s each on 16 vCPUs (AMD EPYC, Intel Xeon).", "r²SCAN response to a field in VASP, 4 runs (96 to 104 atoms): 804 to 1,397 s each on 16 vCPUs (AMD EPYC, Intel Xeon).", "r²SCAN response to a field in VASP (again, by damped steps, as the Born charges had missed their sum rule), 3 runs (96 to 104 atoms): 1,145 to 2,626 s each on 16 vCPUs (AMD EPYC).", "r²SCAN+rVV10 force constants in VASP, 4 runs (96 to 104 atoms): 423 to 732 s each on 16 vCPUs (AMD EPYC, Intel Xeon).", "r²SCAN+rVV10 elastic constants in VASP, 6 runs (96 to 104 atoms): 600 to 1,135 s each on 16 vCPUs (AMD EPYC, Intel Xeon).", "HSE06 levels in VASP, 4 runs (96 to 104 atoms): 95 to 136 s each on 16 vCPUs (AMD EPYC).", "r²SCAN optical spectrum in VASP, 4 runs (96 to 104 atoms): 308 to 836 s each on 16 vCPUs (AMD EPYC).", "melt and quench on the learned potential PET-MAD-S 1.6, 2 runs (99 atoms): 3,842 to 4,016 s each on 4 vCPUs (AMD EPYC, Intel Xeon)."]}